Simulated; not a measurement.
{"formula": "Sb2Te2Se", "space_group": "R-3m", "property": "point defect", "of": {"defect": "Se on Sb's site"}, "method": {"name": "HSE06 supercell at one k-point, with the atoms held where r²SCAN+rVV10 left them after a search in PBEsol, and corrected for its size", "program": "VASP 6.6.1, with our DFT code for the band gap and the permittivities, and pydefect 0.10.1 for the correction", "known_error": "This sort of defect wasn't checked systematically, but donors' levels deeper than 0.1 eV were 0.3 eV from measured ones on average, and anion vacancies' 0.5 eV."}, "notes": ["Only the nearest neighbours are listed, so longer bonds may be left out.", "A shallow level's depth isn't the hybrid's own, since the model takes its mass and permittivity from the study in r²SCAN.", "The remaining notes are on the crystal's structure and ground state.", "The ground state's two gaps alone don't show whether spin–orbit coupling has inverted the bands.", "Without spin–orbit coupling, a narrow gap in r²SCAN+rVV10 of a compound of Sb, Te, Hg or Tl can be too wide as well as too narrow.", "With spin–orbit coupling a gap in r²SCAN+rVV10 is usually too narrow, unless the bands are inverted, so it needn't be nearer the real one than the gap without."], "caution": "Some of these results are doubtful; see the notes after them.", "values": {"host_band_gap_eV": 0.35, "stable_charges": [0, -1], "transition_levels": [{"charges": "0/-1", "above_valence_band_eV": 0.0, "below_conduction_band_eV": 0.35, "kind": "shallow acceptor"}]}, "structure": {"cell": {"a": 4.199, "c": 30.499}, "sites": [["Sb", "6c", 0, 0, 0.3919], ["Te", "6c", 0, 0, 0.218], ["Se", "3a", 0, 0, 0]], "relaxed_in": "r²SCAN+rVV10", "starting_structure": "a measured one from the Crystallography Open Database"}, "ground_state": {"method": "r²SCAN+rVV10", "program": "our DFT code", "energy_above_hull_meV_per_atom": 0, "magnetic_order": "none"}, "notes_on_the_results": {"notes": ["Charges from +1 to −1 were calculated, in a supercell of 50 atoms whose images lie 11.1 Å apart. There, at one mean-value k-point, away from Γ, VASP relaxed ten defect structures with PBEsol, and then, with r²SCAN+rVV10, the best at each charge that the defect held. A relaxation stops, often at its first step in the second functional, once it is predicted to gain under 4 meV more in the first or 8 meV in the second, and that gain is counted. One that runs out of steps may have up to 50 meV left. The size correction (after Kumagai and Oba) uses a static permittivity of 20 to 151 by axis, from our DFT code's perturbation theory with r²SCAN. That functional gives this crystal a direct gap of only 0.21 eV, so the permittivity is a rough one, from a coarse k-mesh that avoids the points of high symmetry.", "VASP then ran HSE06 on three of the defect's structures and on the perfect cell, with the atoms held. Those are the states that were stable in r²SCAN or might become so, and the hybrid hasn't tested any other charge. The valence-band top is the perfect cell's highest level, moved by r²SCAN's step from its k-point to the true top, and the gap of 0.3 eV is HSE06's by our DFT code. These values leave out spin–orbit coupling, which narrows the ground state's gap by 0.11 eV.", "As the Fermi level rises through the gap, the defect's charge goes from 0 to −1. (0/−1) is shallow: no deeper state of its hole was found, and a hydrogen-like model with a calculated band mass of 0.15 free-electron masses binds it by under 0.01 eV. No positive state was found to be stable in the gap (though the crossing (+1/−1) lies only 0.12 eV inside the valence band).", "Counting from the valence-band top, the study from r²SCAN+rVV10's energies, in the same gap, has (0/−1) shallow, under 0.01 eV from the valence-band top by a hydrogen-like model.", "At a charge of −1, it has 2 Te at 2.57 to 2.64 Å, where Sb had 3 Te at 2.98 Å and 3 Se at 3.01 Å, and lies 0.4 Å off the site.", "The remaining notes are on the crystal's structure and ground state.", "Learned potentials relaxed some other structures of this formula and put them higher, and DFT didn't calculate them, so one may still be lower."]}, "run_times": {"this_property": ["Our DFT code, r²SCAN single point, 2 runs (5 atoms): 6 s (100 k-points) and 8 s (338 k-points) on 4 vCPUs (AMD EPYC).", "Our DFT code, r²SCAN single point with band energies, 4 runs (5 atoms): from 3 s (121 k-points, bands at 4 k-points) to 10 s (169 k-points, bands at 88 k-points) on 4 vCPUs (AMD EPYC), summing to 22 s.", "Our DFT code, HSE06 single point with band energies, 4 runs (5 atoms, 100 k-points): from 37 s (bands at 3 k-points) to 56 s (bands at 4 k-points) on 16 vCPUs (AMD EPYC), summing to 3.1 min.", "Our DFT code, r²SCAN DFPT permittivity and Born charges with their ground state (5 atoms, 64 k-points): 3.5 min on 4 vCPUs (AMD EPYC).", "Our DFT code, r²SCAN DFPT Γ-point phonons with their ground state (5 atoms, 64 k-points): 4.2 min on 4 vCPUs (AMD EPYC).", "pydefect, finite-size charge corrections, 11 runs: 2 to 3 s each on 4 vCPUs, summing to 29 s.", "Its runs, timed or not, include those on the perfect crystal, and the semilocal search for the defect's structures."]}}